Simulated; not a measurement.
{"formula": "La6PtO12", "space_group": "R-3", "property": "shifts of the vibrations at Γ with pressure", "method": {"name": "harmonic modes at Γ, from force constants by displacements in r²SCAN, in cells with 1% less and more volume, with the shape and atoms relaxed, in the same magnetic order", "program": "The DFT code, with our own scripts for the modes and their slopes", "known_error": "We haven't tested a magnet's slopes against measurement, but in 14 insulators without moments, half of 62 measured slopes, all under 10 cm⁻¹ per GPa, were met within 0.4."}, "notes": ["A Grüneisen parameter is −d ln ν/d ln V, and a slope is that times the frequency over the bulk modulus, both at zero pressure and 0 K.", "In our tests, two codes' Grüneisen parameters differed by up to 0.15 for lines above 170 cm⁻¹, and mostly by up to 0.4 for those from 90 to 150, and none under 90 was compared. For a line near 90 cm⁻¹ that pressure softens fast, they were −5.9 and −4.4.", "Polar modes are taken at their transverse frequencies.", "The magnetic order lowers the symmetry, and so splits some lines. Their means are given.", "The values leave out spin–orbit coupling.", "The remaining notes are on the crystal's structure and ground state.", "The ground state's two gaps alone don't show whether spin–orbit coupling has inverted the bands.", "The magnetic orders were compared without spin–orbit coupling, which is strong on Pt, and can change which is lowest.", "r²SCAN can choose the wrong magnetic order, or give one to a crystal that really has none."], "caution": "The crystal's structure or ground state is in some doubt; see the notes after the results.", "values": {"highest_mode_slope_cm-1_per_GPa": 4.6, "highest_mode_gruneisen_parameter": 0.94, "least_gruneisen_parameter_of_modes_from_50_cm-1": 0.65, "modes": [{"frequency_cm-1": 85, "symmetry": "Eg", "allowed_in": "Raman", "gruneisen_parameter": 1.2, "slope_cm-1_per_GPa": 0.8, "kinetic_energy_and_motion": "La 95%"}, {"frequency_cm-1": 97, "symmetry": "Au", "allowed_in": "infrared", "gruneisen_parameter": 1.8, "slope_cm-1_per_GPa": 1.4, "kinetic_energy_and_motion": "La 94%"}, {"frequency_cm-1": 107, "symmetry": "Ag", "allowed_in": "Raman", "gruneisen_parameter": 2.0, "slope_cm-1_per_GPa": 1.7, "kinetic_energy_and_motion": "La 97%"}, {"frequency_cm-1": 111, "symmetry": "Eu", "allowed_in": "infrared", "gruneisen_parameter": 1.4, "slope_cm-1_per_GPa": 1.2, "kinetic_energy_and_motion": "La 63%, Pt 27%"}, {"frequency_cm-1": 116, "symmetry": "Eg", "allowed_in": "Raman", "gruneisen_parameter": 2.2, "slope_cm-1_per_GPa": 2.1, "kinetic_energy_and_motion": "La 97%"}, {"frequency_cm-1": 125, "symmetry": "Eu", "allowed_in": "infrared", "gruneisen_parameter": 2.5, "slope_cm-1_per_GPa": 2.5, "kinetic_energy_and_motion": "La 57%, Pt 25%, O 18%"}, {"frequency_cm-1": 125, "symmetry": "Ag", "allowed_in": "Raman", "gruneisen_parameter": 0.9, "slope_cm-1_per_GPa": 0.9, "kinetic_energy_and_motion": "La 98%"}, {"frequency_cm-1": 130, "symmetry": "Au", "allowed_in": "infrared", "gruneisen_parameter": 2.8, "slope_cm-1_per_GPa": 2.9, "kinetic_energy_and_motion": "Pt 57%, La 28%; shifts PtO₆ groups"}, {"frequency_cm-1": 166, "symmetry": "Ag", "allowed_in": "Raman", "gruneisen_parameter": 2.2, "slope_cm-1_per_GPa": 3.0, "kinetic_energy_and_motion": "La 75%, O 25%"}, {"frequency_cm-1": 172, "symmetry": "Eu", "allowed_in": "infrared", "gruneisen_parameter": 1.26, "slope_cm-1_per_GPa": 1.7, "kinetic_energy_and_motion": "La 96%"}, {"frequency_cm-1": 177, "symmetry": "Eg", "allowed_in": "Raman", "gruneisen_parameter": 2.76, "slope_cm-1_per_GPa": 3.9, "kinetic_energy_and_motion": "O 83%, La 17%; turns PtO₆ groups"}, {"frequency_cm-1": 187, "symmetry": "Au", "allowed_in": "infrared", "gruneisen_parameter": 0.93, "slope_cm-1_per_GPa": 1.4, "kinetic_energy_and_motion": "La 95%"}, {"frequency_cm-1": 197, "symmetry": "Ag", "allowed_in": "Raman", "gruneisen_parameter": 1.03, "slope_cm-1_per_GPa": 1.6, "kinetic_energy_and_motion": "O 73%, La 27%; turns PtO₆ groups"}, {"frequency_cm-1": 211, "symmetry": "Eg", "allowed_in": "Raman", "gruneisen_parameter": 1.2, "slope_cm-1_per_GPa": 2.0, "kinetic_energy_and_motion": "La 77%, O 23%"}, {"frequency_cm-1": 249, "symmetry": "Eu", "allowed_in": "infrared", "gruneisen_parameter": 1.7, "slope_cm-1_per_GPa": 3.4, "kinetic_energy_and_motion": "O 96%; bends PtO₆ groups"}, {"frequency_cm-1": 269, "symmetry": "Au", "allowed_in": "infrared", "gruneisen_parameter": 1.57, "slope_cm-1_per_GPa": 3.4, "kinetic_energy_and_motion": "O 88%; stretches La–O"}, {"frequency_cm-1": 280, "symmetry": "Eg", "allowed_in": "Raman", "gruneisen_parameter": 1.48, "slope_cm-1_per_GPa": 3.3, "kinetic_energy_and_motion": "O 95%; stretches La–O"}, {"frequency_cm-1": 284, "symmetry": "Ag", "allowed_in": "Raman", "gruneisen_parameter": 1.27, "slope_cm-1_per_GPa": 2.9, "kinetic_energy_and_motion": "O 99%; stretches La–O"}, {"frequency_cm-1": 292, "symmetry": "Eu", "allowed_in": "infrared", "gruneisen_parameter": 1.52, "slope_cm-1_per_GPa": 3.6, "kinetic_energy_and_motion": "O 94%; stretches La–O"}, {"frequency_cm-1": 295, "symmetry": "Au", "allowed_in": "infrared", "gruneisen_parameter": 1.28, "slope_cm-1_per_GPa": 3.0, "kinetic_energy_and_motion": "O 97%; stretches La–O"}, {"frequency_cm-1": 306, "symmetry": "Eg", "allowed_in": "Raman", "gruneisen_parameter": 1.62, "slope_cm-1_per_GPa": 4.0, "kinetic_energy_and_motion": "O 94%; stretches La–O"}, {"frequency_cm-1": 316, "symmetry": "Eu", "allowed_in": "infrared", "gruneisen_parameter": 1.51, "slope_cm-1_per_GPa": 3.8, "kinetic_energy_and_motion": "O 90%; stretches La–O"}, {"frequency_cm-1": 329, "symmetry": "Ag", "allowed_in": "Raman", "gruneisen_parameter": 0.9, "slope_cm-1_per_GPa": 2.4, "kinetic_energy_and_motion": "O 100%; bends PtO₆ groups"}, {"frequency_cm-1": 334, "symmetry": "Au", "allowed_in": "infrared", "gruneisen_parameter": 0.68, "slope_cm-1_per_GPa": 1.8, "kinetic_energy_and_motion": "O 91%; bends PtO₆ groups"}, {"frequency_cm-1": 353, "symmetry": "Eg", "allowed_in": "Raman", "gruneisen_parameter": 0.65, "slope_cm-1_per_GPa": 1.8, "kinetic_energy_and_motion": "O 99%; bends PtO₆ groups"}, {"frequency_cm-1": 360, "symmetry": "Eu", "allowed_in": "infrared", "gruneisen_parameter": 0.87, "slope_cm-1_per_GPa": 2.5, "kinetic_energy_and_motion": "O 82%, Pt 17%; bends PtO₆ groups"}, {"frequency_cm-1": 362, "symmetry": "Ag", "allowed_in": "Raman", "gruneisen_parameter": 1.66, "slope_cm-1_per_GPa": 4.8, "kinetic_energy_and_motion": "O 98%; stretches La–O"}, {"frequency_cm-1": 364, "symmetry": "Au", "allowed_in": "infrared", "gruneisen_parameter": 1.64, "slope_cm-1_per_GPa": 4.8, "kinetic_energy_and_motion": "O 97%; stretches La–O"}, {"frequency_cm-1": 412, "symmetry": "Au", "allowed_in": "infrared", "gruneisen_parameter": 1.24, "slope_cm-1_per_GPa": 4.1, "kinetic_energy_and_motion": "O 96%; stretches La–O"}, {"frequency_cm-1": 436, "symmetry": "Ag", "allowed_in": "Raman", "gruneisen_parameter": 1.25, "slope_cm-1_per_GPa": 4.4, "kinetic_energy_and_motion": "O 99%; stretches La–O"}, {"frequency_cm-1": 472, "symmetry": "Eg", "allowed_in": "Raman", "gruneisen_parameter": 1.52, "slope_cm-1_per_GPa": 5.7, "kinetic_energy_and_motion": "O 100%; stretches Pt–O antisymmetrically"}, {"frequency_cm-1": 484, "symmetry": "Eu", "allowed_in": "infrared", "gruneisen_parameter": 1.19, "slope_cm-1_per_GPa": 4.6, "kinetic_energy_and_motion": "O 94%; stretches La–O"}, {"frequency_cm-1": 523, "symmetry": "Eu", "allowed_in": "infrared", "gruneisen_parameter": 1.13, "slope_cm-1_per_GPa": 4.7, "kinetic_energy_and_motion": "O 96%; stretches La–O"}, {"frequency_cm-1": 527, "symmetry": "Au", "allowed_in": "infrared", "gruneisen_parameter": 1.05, "slope_cm-1_per_GPa": 4.4, "kinetic_energy_and_motion": "O 93%; stretches Pt–O antisymmetrically"}, {"frequency_cm-1": 553, "symmetry": "Eg", "allowed_in": "Raman", "gruneisen_parameter": 1.1, "slope_cm-1_per_GPa": 4.9, "kinetic_energy_and_motion": "O 99%; stretches La–O"}, {"frequency_cm-1": 610, "symmetry": "Ag", "allowed_in": "Raman", "gruneisen_parameter": 0.94, "slope_cm-1_per_GPa": 4.6, "kinetic_energy_and_motion": "O 100%; stretches Pt–O symmetrically"}], "bulk_modulus_GPa": 125, "percent_change_of_axes_for_1_percent_of_volume": {"a": 0.32, "c": 0.35}}, "structure": {"cell": {"a": 10.319, "c": 9.938}, "sites": [["La", "18f", 0.0478, 0.2557, 0.6488], ["Pt", "3a", 0, 0, 0], ["O", "18f", 0.0377, 0.2279, 0.405], ["O", "18f", 0.0432, 0.1802, 0.894]], "relaxed_in": "r²SCAN", "starting_structure": "a calculated one from the Alexandria database"}, "ground_state": {"method": "r²SCAN", "program": "dft", "energy_above_hull_meV_per_atom": 51, "magnetic_order": "ferromagnetic"}, "notes_on_the_results": {"notes": ["A separate calculation of its harmonic spectrum, by frozen waves, found no imaginary mode at its own wavevectors.", "The remaining notes are on the crystal's structure and ground state.", "A distortion to a lower symmetry strains the crystal by up to 0.5% and shifts atoms by up to 0.06 Å, which is averaged out in the structure that is given.", "Without a U, the gap in r²SCAN of a compound with moments on an open d shell can be several times too narrow.", "By the formula's charges, its Pt has four 5d electrons, and in an octahedron spin–orbit coupling usually leaves such an ion with no moment (J = 0). So the real crystal may well have no moments on Pt, and no order of them. In our tests K₂OsBr₆ and Ba₂YIrO₆ kept their moments even with the coupling, though both are really non-magnetic (Warzanowski et al., doi:10.1103/PhysRevB.108.125120, 2023; and Hammerath et al., arXiv:1707.06027, 2017)."]}, "run_times": {"this_property": ["r²SCAN relaxation in a fixed cell, 9 runs (19 atoms, 144 k-points, spin-polarised): from 35 s (1 step) to 1.7 min (6 steps) on 16 vCPUs (AMD EPYC), summing to 12 min.", "r²SCAN finite-difference Γ-point phonons with their ground state, 3 runs (19 atoms, 144 k-points, spin-polarised): 33 to 49 min each on 16 vCPUs (Intel Xeon), summing to 2.1 h.", "Together these used 36 vCPU-hours."]}}